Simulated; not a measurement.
{"title": "ClF₃ breaking its Cl–F bond, on bare NiAl(110)", "sort": "an etchant's dissociation", "process": "chemical etching, by neutral molecules or atoms in a vacuum, with no ions, light or solvent", "equation": "the surface + ClF₃(g) → ClF (on 1 Al) + F (on 1 Al) + F (on 2 Al)", "notation": "A star marks an atom that is bound to the rest of the solid, a dot a dangling bond, and (g) one molecule or atom in the gas.", "surface": "bare NiAl(110).", "molecules": ["ClF₃, chlorine trifluoride"], "series": [{"series": "A molecule breaks one of its bonds on a bare surface (the surface: bare NiAl(110))", "what_changes": "the etchant", "here": "ClF₃"}, {"series": "A molecule breaks one of its bonds on a bare surface (the etchant: ClF₃)", "what_changes": "the surface and its site", "here": "bare NiAl(110)"}], "method": {"slab": "The slab was cut from the bulk crystal, with 4 atomic layers. The lowest 2 are held at the bulk's places. For this record DFT relaxed all but the 32 held atoms of the slab's 64 (Al₃₂Ni₃₂), in a periodic cell of 11.43 by 9.90 Å at 125° (0.92 nm²) that is 25 Å high.", "dft": "Plane-wave PAW DFT, with a cutoff of 570 eV (around which the plane waves fade out), a 3×3 mesh of k-points centred on Γ, Gaussian smearing of 0.2 eV and a dipole correction. Each gas is one molecule in a box, at the same cutoff. Structures were converged on r²SCAN+rVV10's own forces, to 0.03 eV/Å unless a doubt says otherwise, by our optimiser, in which a learned potential only chooses the next point. Each energy is then a single point with a search for lower electronic states, magnetic ones included. The values in rev-vdW-DF2 and RPBE are such single points on r²SCAN+rVV10's structures, and not those methods' own minima or saddles. RPBE has no dispersion term, so can put a state that dispersion binds, as it does a large adsorbed molecule, far too high.", "search": "Paths were searched with the potential PET-MAD (PET-MAD-S 1.6, learned from r²SCAN without spin), with D3(BJ) added. From 16 choices of reacting atoms it relaxed 80 poses with the bonds half made, tried to climb from 2 of them to saddles, and drove the bonds from 10 other starts, and found 10 paths, repeats included. The choices were of these sorts: with only F drawn to Al; with only F drawn to Ni; with F drawn to Al and Cl to Al; with F drawn to Ni and Cl to Al; with F drawn to Al and Cl to Ni; with F drawn to Ni and Cl to Ni. One of the lowest paths was then tried in DFT. A lower path, or another reaction altogether, may exist. Any barrier between the gas and the path's start wasn't searched for in DFT. Beside those counts, a second search from 21 new starts, with another learned potential, offered DFT no further path. The lowest product was sought from poses of the whole gas, and then by 877 relaxations in another learned potential, with the fragments set down at random sites or as in like cases' products. DFT relaxed 1 of the forms that those searches gave. The times that are listed leave out those searches' runs on the potentials.", "zero_point_terms": "They are harmonic, from the vibrations of 11 atoms at and around the reacting bonds, with all the others held."}, "known_errors": ["This sort of step hasn't been checked against measurements. Where 17 saddles from the same search were set against experiments, mostly for small molecules on silicon and metals, r²SCAN+rVV10's energy from the gas was off by 0.38 eV on average (70% of their mean size), and too low in 16. In a related check of 14 measured bonds of H, O, Cl and I atoms to metals, r²SCAN+rVV10 overbound by a mean 12% (28% in the four with a halogen), where RPBE erred by 5%.", "In a random 44 steps with a whole barrier, a harder search from another seed moved that by a mean 0.04 eV (3%), and lowered no highest saddle by over 0.05 eV, but in two it found only a barrier 0.3 or 0.5 eV (5 or 48%) higher. Of eight with a partial or stray path, it lowered one by 1.05 eV (75% of those barriers' mean). Of 11 with no barrier, it gave a saddle in one. ", "Energies are electronic ones, extrapolated to no smearing, with no zero-point, thermal or entropy terms and no spin–orbit coupling. They hold for this slab and coverage, and the slab's size wasn't varied for this case."], "doubts": ["Some of these results are doubtful; see the notes after them."], "reacting_bonds": {"mechanism_searched": "One Cl–F bond parts. The halves were drawn towards open atoms of the surface, but are free to end anywhere, or to part further.", "site_and_mechanism": "with only F drawn to Ni", "bonds_to_break": ["F66–Cl65"], "pairs_that_the_search_drew_together": ["Ni49–F66"]}, "outcome": "No barrier was found along this path. DFT followed it downhill to the reacted state. It starts 0.21 eV below the reactants apart, with the gas's nearest atom 3.2 Å from one of the surface's. DFT also met a lower product, in which more of the gas's bonds have parted, for a reaction energy of -11.53 eV in r²SCAN+rVV10. A separate search gave no usable product with just one of the gas's bonds parted.", "values": [{"quantity": "barrier from the path's start to its end", "definition": "No saddle was found, in r²SCAN+rVV10. The other methods didn't test that.", "eV": {"r²SCAN+rVV10": 0.0}}, {"quantity": "reaction energy", "definition": "The energy of the path's end less that of the reactants apart. It's negative where the step releases energy. The product is the minimum in which this path ends, and may not be the lowest.", "eV": {"r²SCAN+rVV10": -6.35, "rev-vdW-DF2": -6.06, "RPBE": -5.28}, "agreement": "The slab's 2 methods with dispersion agree on the sign, and span 0.29 eV, or 5% of r²SCAN+rVV10's value. RPBE, without dispersion, has the same sign as r²SCAN+rVV10.", "zero_point_term_to_add_eV": {"r²SCAN+rVV10": -0.03}}], "notes": ["A separate search over sites and conformers found no product of this equation alone that lies more than 0.05 eV below this path's."], "states": {"about": "All of these are r²SCAN+rVV10's, unless a key names another method. An atom's number is its place in the cell, and a bonded neighbour is any atom within about 1.3 times the sum of the covalent radii, which at a saddle can be a mere contact. Energies count from the surface before the step, with any arriving gas far away. Where a molecule has no bound empty level, its LUMO is a state of its box. A d band's centre is taken from 10 eV below the Fermi level to 5 eV above. The dipole is the whole cell's, and is positive where its positive end is on top.", "in_order": [{"state": "the surface before the step", "is": "a minimum", "bonded_neighbours_Å": {"Ni49": "Al47 2.38, Al41 2.38, Al57 2.48, Al63 2.48, Al64 2.48, Al62 2.48"}, "bader_charges_e": {"Ni49": -1.81}, "work_function_eV": 4.87, "d_band_centres_from_the_fermi_level_eV": {"Ni49": -1.76}, "dipole_e_Å": 0.08}, {"state": "the arriving gas", "is": "a molecule of ClF₃", "lengths_Å": {"F66–Cl65": 1.71}, "bonded_neighbours_Å": {"Cl65": "F67 1.61, F66 1.71, F68 1.71", "F66": "Cl65 1.71"}, "bader_charges_e": {"Cl65": 1.31, "F66": -0.47}, "homo_lumo_gap_eV": {"r²SCAN+rVV10": 3.45}}, {"state": "the path's start", "is": "no minimum, but the point from which DFT's free relaxation began, as the potential's search placed it", "energy_eV": -0.21, "lengths_Å": {"F66–Cl65": 1.76, "Ni49–F66": 3.22}}, {"state": "the path's end", "is": "a minimum", "energy_eV": -6.35, "lengths_Å": {"F66–Cl65": 2.28, "Ni49–F66": 3.17}, "bonded_neighbours_Å": {"Ni49": "Al47 2.31, Al41 2.33, Al63 2.46, Al57 2.51, Al62 2.56, Al64 2.58, Ni36 2.62, Ni33 2.75", "Cl65": "F68 1.68, Al63 2.63", "F66": "Al57 1.74"}, "bader_charges_e": {"Ni49": -1.59, "Cl65": 0.28, "F66": -0.84, "sum over the atoms from the gas": -1.95}, "work_function_eV": 5.23, "dipole_e_Å": -0.11, "other_bonds_since_the_reactants": "Al57–F66, Al62–F67, Al63–Cl65 and Al64–F67 formed, and Cl65–F67 parted"}]}, "structures": {"about": "Positions in Å of the reacting groups and the atoms that hold them, with the vacuum along +z. The minima and saddles are r²SCAN+rVV10's. The slab is periodic in its plane, so two bonded atoms may be printed a cell apart.", "the path's start": "Ni33 2.86 2.02 10.02; Ni36 2.86 6.07 10.01; Al41 4.28 4.04 10.04; Al47 1.43 4.04 10.04; Ni49 2.86 4.04 11.95; Al57 4.29 6.06 12.14; Al62 1.42 2.02 12.14; Al63 1.43 6.07 12.14; Al64 4.29 2.02 12.15; Cl65 2.46 3.00 16.70; F66 3.03 3.55 15.13; F67 3.06 1.47 16.27; F68 1.96 2.32 18.19", "the path's end": "Ni33 2.85 2.02 10.08; Ni36 2.87 6.09 10.08; Al41 4.29 4.04 10.02; Al47 1.42 4.04 10.01; Ni49 2.83 4.14 11.83; Al57 4.32 6.10 12.35; Al62 1.45 2.02 12.23; Al63 1.38 6.10 12.18; Al64 4.27 2.03 12.22; Cl65 1.87 5.96 14.75; F66 4.03 6.05 14.06; F67 2.87 2.15 13.51; F68 0.25 5.89 15.22"}, "notes_on_the_results": {"doubts": ["By the path's end, Cl65–F67 parted too. The search didn't ask for that, and the energies include it."]}, "run_times": ["search for the step's paths with the learned potential PET-MAD and D3(BJ) (68 atoms): 620 s on 16 vCPUs (AMD EPYC).", "starts for a second search with the learned potential PET-MAD and D3(BJ) (68 atoms): 156 s on 8 vCPUs (Intel Xeon).", "searches for saddles and their ends with a learned potential, and not DFT (68 atoms): 53 s on one shared H100.", "r²SCAN+rVV10 relaxation, with the learned potential PET-MAD choosing the steps, 2 runs (64 to 68 atoms): 186 to 1,497 s each on 16 vCPUs (AMD EPYC 9755).", "r²SCAN+rVV10 single point, with a search for lower electronic states, 4 runs (64 to 68 atoms): 377 to 951 s each on 16 vCPUs (AMD EPYC, AMD EPYC 9755, Intel Xeon).", "r²SCAN+rVV10 relaxation of a molecule in the DFT code, with the learned potential PET-MAD choosing the steps (4 atoms): 16 s on 8 vCPUs (AMD EPYC).", "r²SCAN+rVV10 single point of a molecule in the DFT code, with a search for lower electronic states (4 atoms): 16 s on 8 vCPUs (AMD EPYC).", "r²SCAN+rVV10 search for saddles and their ends in the DFT code, with the learned potential PET-MAD choosing the steps (68 atoms): 502 s on 16 vCPUs (AMD EPYC).", "rev-vdW-DF2 single point of a molecule in the DFT code, with a search for lower electronic states (4 atoms): 15 s on 8 vCPUs (AMD EPYC).", "RPBE single point of a molecule in the DFT code, with a search for lower electronic states (4 atoms): 6 s on 8 vCPUs (AMD EPYC).", "rev-vdW-DF2 single point, with a search for lower electronic states, 2 runs (64 to 68 atoms): 267 to 448 s each on 16 vCPUs (Intel Xeon).", "RPBE single point, with a search for lower electronic states, 2 runs (64 to 68 atoms): 250 to 262 s each on 16 vCPUs (Intel Xeon).", "r²SCAN+rVV10 force constants by finite differences in the DFT code, 2 runs (64 to 68 atoms): 1,032 to 1,357 s each on 16 vCPUs (AMD EPYC, Intel Xeon).", "r²SCAN+rVV10 force constants by finite differences in the DFT code (4 atoms): 137 s on 8 vCPUs (Intel Xeon)."]}